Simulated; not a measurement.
{"material": "amorphous Hf₈₅Si₁₀Al₅ oxide", "nominal_atomic_percent": {"Al": 1.68, "Hf": 28.57, "O": 66.39, "Si": 3.36}, "how_its_cells_were_made": "The learned potential PET-MAD-S 1.6 cooled 6 melts of about 100 atoms (starting temperature 4200 to 4500 K) at 93 to 98 K/ps, with its pressure corrected to DFT's, to 45% of their starting temperature, and then to 300 K in a few ps. VASP, in r²SCAN+rVV10 without spin, then relaxed each glass's atoms and volume at 0 K. Springs kept the hot anions from pairing. So fast a quench leaves more disorder than a real glass has, and the composition may really crystallise or unmix.", "cell": "Number 6 of 6. One cell's values scatter about the glass's.", "atoms_in_the_cell": {"Al": 2, "Hf": 29, "O": 67, "Si": 3}, "structure": {"method": "A learned potential's quench, last relaxed in r²SCAN+rVV10 by our DFT code.", "cubic_cell_side_angstrom": 10.853, "positions_angstrom": {"Al": [[0.66, 7.62, 7.83], [10.09, 0.01, 4.42]], "Hf": [[6.41, 9.62, 0.36], [6.19, 10.17, 7.36], [1.39, 5.54, 5.58], [5.36, 3.57, 1.73], [1.66, 10.16, 9.74], [8.28, 8.62, 3.02], [1.45, 10.05, 6.21], [1.4, 8.46, 2.8], [4.88, 1.29, 9.46], [10.05, 7.7, 0.13], [5.17, 9.4, 3.52], [7.25, 3.98, 9.26], [5.64, 6.71, 8.61], [7.97, 1.1, 2.38], [7.92, 5.97, 6.02], [10.25, 4.79, 8.6], [3.82, 7.68, 6.19], [9.61, 3.26, 4.92], [4.37, 6.33, 3.27], [4.27, 0.89, 5.47], [1.84, 3.35, 2.79], [9.94, 6.0, 3.29], [3.42, 0.69, 1.67], [0.03, 0.44, 1.24], [1.69, 5.56, 0.7], [6.84, 6.5, 0.76], [9.38, 4.06, 0.96], [1.1, 2.18, 6.95], [3.31, 4.59, 8.33]], "O": [[0.79, 5.84, 7.51], [6.49, 2.25, 8.9], [2.83, 5.2, 2.4], [5.6, 4.65, 3.69], [8.21, 6.9, 4.08], [1.13, 7.46, 0.91], [5.26, 2.61, 5.39], [1.97, 3.38, 0.59], [5.83, 10.37, 5.35], [9.02, 9.48, 4.93], [1.44, 0.38, 8.02], [5.95, 10.38, 9.43], [3.73, 6.46, 7.8], [8.84, 6.09, 1.32], [5.14, 5.57, 1.37], [3.9, 0.14, 3.57], [1.72, 7.71, 6.21], [3.31, 5.97, 5.01], [2.36, 1.19, 5.71], [8.43, 4.9, 7.73], [1.36, 1.47, 2.38], [0.95, 6.65, 3.83], [3.39, 9.65, 5.88], [3.73, 2.64, 2.68], [8.14, 8.46, 0.74], [5.71, 7.8, 10.42], [0.95, 1.27, 10.44], [5.22, 4.67, 8.99], [10.28, 3.3, 6.86], [9.04, 1.49, 4.2], [9.05, 4.12, 3.11], [4.86, 10.07, 1.51], [8.17, 10.25, 7.33], [7.45, 0.45, 0.64], [3.37, 8.11, 2.92], [7.03, 10.22, 3.05], [1.87, 8.58, 8.67], [6.28, 7.85, 2.35], [5.34, 8.43, 7.5], [5.18, 7.7, 4.66], [7.3, 6.06, 9.7], [4.87, 1.99, 0.58], [9.58, 10.51, 2.61], [10.66, 9.68, 10.71], [1.78, 10.08, 1.48], [7.15, 4.05, 0.64], [10.22, 7.22, 9.07], [6.59, 2.49, 3.09], [9.99, 5.42, 5.28], [7.61, 3.87, 5.3], [9.12, 3.52, 9.84], [0.85, 3.6, 4.53], [8.38, 7.7, 6.81], [0.8, 9.81, 4.23], [0.31, 4.65, 2.05], [2.35, 3.89, 6.66], [9.57, 2.04, 1.39], [10.13, 7.99, 2.47], [3.35, 0.12, 10.4], [2.61, 5.46, 9.89], [10.71, 5.28, 10.6], [10.8, 0.75, 5.88], [10.6, 9.03, 7.03], [0.92, 3.33, 8.88], [6.16, 6.03, 6.76], [4.7, 0.73, 7.47], [3.2, 2.57, 9.22]], "Si": [[6.28, 3.41, 4.49], [1.77, 2.61, 10.05], [9.04, 9.13, 6.56]]}}, "density": {"method": "The volume that VASP's r²SCAN+rVV10 gave after the learned potential's quench.", "known_error": "It was 4% from the measured density (root mean square) in 45 oxide glasses and dense films.", "g_per_cm3": 8.3}, "thermal_conductivity": {"method": "Calculated by the harmonic theory of Allen and Feldman, in r²SCAN+rVV10 without spin, by our plane-wave PAW DFT code. That relaxed the cell's atoms again at its volume, to 0.003 eV/Å, and found its force constants by perturbation theory, at 500 eV and Γ. They were interpolated to 4×4×4 wavevectors, with the long-ranged forces of the Born charges. A mode's diffusivity sums its couplings to the others by the heat flux, and we gave that sum's delta function a Gaussian's standard deviation of 1.2 meV, which is four spacings of the lower half of the modes. The modes have Bose–Einstein statistics, and the structure is frozen at every temperature. Anharmonicity, the long free paths of sound waves, any electrons' heat and a film's interfaces are left out.", "known_error": "It usually reads low, and it failed its check on films. For about 55 bulk oxide glasses at room temperature, it gave a median 0.8 of the measured value, and 0.65 to 1.1 for eight in ten. About a quarter of those were measured as diffusivities, which we multiplied by our own heat capacities. For 19 oxide and nitride films the median was 0.8 too, but that range was 0.5 to 1.6, and it predicted the changes between one laboratory's films no better than assuming none. In–Zn and In–Ga–Zn oxides read 0.45 to 0.75, and no oxide of Hf or Zr could be checked. Other temperatures are nearly unchecked, and the cold values can be much lower still, as Si₃N₄'s was at 100 K.", "at_300_k_w_per_m_k": 0.734, "along_x_y_and_z_at_300_k_w_per_m_k": [0.703, 0.756, 0.742], "by_temperature_w_per_m_k": {"100 K": 0.355, "150 K": 0.491, "200 K": 0.598, "250 K": 0.676, "300 K": 0.734, "400 K": 0.806, "500 K": 0.846, "600 K": 0.871}}, "dielectric_response": {"method": "Perturbation theory in r²SCAN+rVV10 by our DFT code, on a shifted 2×2×2 mesh, with the ions' part from the harmonic modes at Γ. One soft mode can dominate that part in a cell.", "known_error": "These weren't themselves checked against measurements. In 356 oxide cells both constants were a median 2% above those of a method in VASP, whose static constant erred by about 25% against measured oxides. That one was 1.6 to 1.8 times too high for five of nine films with much La or Zr, and only 0.4 to 0.6 of the four highest measured constants, those of Nb₂O₅, SrTa₂O₆, LaLuO₃ and a bismuth borate.", "electronic_dielectric_constant": 4.0, "static_dielectric_constant": 17.1, "mean_born_charges_e": {"Al": 3.0, "Hf": 4.95, "O": -2.39, "Si": 3.61}}, "run_times": ["r²SCAN+rVV10 relaxation, perturbation theory with a field and Allen–Feldman sums in our DFT code (101 atoms): 803 s on 16 vCPUs (AMD EPYC)."]}